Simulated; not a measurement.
{"material": "amorphous Si₉₀B₁₀ oxynitride with 81% N", "family": "silicate glasses and oxynitrides", "design": {"base": "Si", "second": "B", "second_percent": 10, "third": null, "third_percent": 0, "fourth": null, "fourth_percent": 0, "nitrogen": 81}, "nominal_atomic_percent": {"B": 4.19, "N": 47.08, "O": 11.04, "Si": 37.69}, "method": "One cell of this glass, which learned potentials quenched from the melt and DFT then relaxed. One cell's values scatter about the glass's. Springs kept the hot anions from pairing. So fast a quench leaves more disorder than a real glass has, and the composition may really crystallise or unmix. VASP then calculated the cells in r²SCAN+rVV10 at one k-point, without spin. A cell counts as relaxed if no force is over 0.15 eV/Å. A learned potential proposes how the ions follow a strain or a field, and directions in which it slides are pinned. That can leave one cell's modulus a fifth too high. The moduli are Voigt's averages, an upper bound. Neighbours are counted within 1.32 times the cation's usual distance to its three nearest anions, and their means are over the cations. The mean bond length averages each kind of bond's median. The formation energy is from the elements' crystals and molecules, whose runs had their own cutoff and k-meshes, with no correction. The electrons' responses are plain r²SCAN's. The spectrum is of independent electrons on a finer mesh, with the empty bands raised by HSE06's shift. Tauc's line is fitted where α is 30,000 to 200,000 per cm, and no gap is given where it ends well below the cells' lowest transitions. The index is at 633 nm, from ε∞ in a finite field, with that spectrum's dispersion.", "check_against_measurements": {"summary": "Against measurements on dense films and bulk glasses of oxides and oxynitrides, this method's mean error, and its root-mean-square error in a change, were: density 1% low and 5% (45 cases); Young's modulus 18% low and 21% (29 cases); index 1% high and 3% (34 cases); dielectric constant κ 3% low and 37% (76 cases); Tauc gap 13% low and 23% (31 cases, and 1 with no value). Over amorphous materials of all sorts, they were 1% high and 2% for 50 bond lengths, and 1% high and 13% for 53 coordination numbers. No formation energy or thermal conductivity was compared.", "properties": {"density": {"bar": "met", "least_change_taken_as_resolved": "12%"}, "Young's modulus": {"bar": "missed, with an error in a change of 21% (23% among films), against a bar of 11% and 64% for predicting no change", "least_change_taken_as_resolved": "26%"}, "refractive index": {"bar": "missed, with an error in a change of 4.1% among films, against a bar of 3.5% and 19% for predicting no change", "least_change_taken_as_resolved": "7%"}, "dielectric constant κ": {"bar": "missed, with an error in a change of 37% (45% among films), against a bar of 15% and 90% for predicting no change", "least_change_taken_as_resolved": "45%"}, "Tauc gap": {"bar": "missed, with an error in a change of 23%, against a bar of 9% and 39% for predicting no change", "least_change_taken_as_resolved": "26%"}, "mean bond length": {"bar": "missed, with an error in a change of 2.7% among films, against a bar of 2% and 22% for predicting no change", "least_change_taken_as_resolved": "4%"}, "mean coordination number": {"bar": "missed, with an error in a change of 13% (15% among films), against a bar of 10% and 69% for predicting no change", "least_change_taken_as_resolved": "17%"}}}, "caution": "Some of these results are doubtful; see the notes after them.", "atoms_in_the_cell": {"B": 5, "N": 47, "O": 11, "Si": 37}, "density_g_per_cm3": 2.84, "youngs_modulus_gpa": 216.276, "mean_coordination": 3.881, "mean_bond_length_angstrom": 1.702, "formation_energy_ev_per_atom": -1.376, "bulk_modulus_gpa": 139.684, "shear_modulus_gpa": 87.072, "failures": [], "structure_from_the_learned_potential": {"cubic_cell_side_angstrom": 10.42, "positions_angstrom": {"B": [[0.171, 0.675, 9.917], [9.805, 8.911, 8.864], [6.555, 5.056, 8.567], [2.818, 3.206, 7.34], [10.266, 7.285, 5.634]], "N": [[9.748, 7.399, 8.747], [10.28, 0.984, 6.027], [1.125, 4.703, 4.613], [10.414, 9.651, 9.948], [7.883, 5.075, 8.013], [4.936, 9.526, 0.657], [7.599, 1.172, 6.378], [10.179, 1.422, 0.719], [3.988, 5.169, 3.926], [10.23, 7.325, 4.145], [0.59, 8.321, 6.395], [8.745, 1.028, 3.336], [0.948, 2.037, 3.116], [7.647, 0.46, 0.852], [10.104, 3.569, 7.262], [3.208, 4.331, 6.533], [5.567, 4.171, 1.849], [4.922, 7.879, 4.988], [6.933, 7.827, 10.384], [8.056, 8.721, 2.55], [5.432, 1.846, 10.359], [1.49, 5.905, 10.348], [3.311, 0.225, 9.229], [5.425, 6.986, 2.216], [5.382, 5.592, 7.832], [9.888, 7.404, 0.929], [0.221, 9.627, 2.458], [9.636, 6.131, 6.26], [3.18, 9.361, 6.48], [5.018, 0.892, 7.673], [7.9, 3.159, 1.054], [2.725, 7.182, 8.15], [9.534, 4.771, 9.951], [10.398, 4.434, 2.033], [3.914, 2.253, 3.165], [8.415, 2.152, 8.985], [2.645, 3.809, 1.749], [5.147, 0.518, 5.179], [9.016, 9.495, 5.025], [2.204, 8.574, 0.509], [3.753, 3.163, 8.444], [2.278, 6.769, 5.305], [6.964, 10.203, 8.96], [7.924, 5.846, 1.625], [4.253, 6.849, 10.147], [5.137, 8.471, 8.193], [9.248, 9.798, 7.842]], "O": [[2.584, 0.811, 1.273], [0.537, 1.373, 8.794], [5.708, 3.132, 6.449], [6.272, 4.31, 9.666], [1.85, 6.329, 2.491], [6.491, 5.706, 3.998], [1.99, 2.247, 6.895], [3.652, 9.946, 3.589], [6.08, 0.523, 2.794], [7.498, 7.695, 7.545], [9.414, 3.594, 4.587]], "Si": [[9.493, 8.767, 3.546], [4.122, 9.855, 7.855], [1.524, 5.069, 1.448], [4.446, 6.931, 8.415], [8.968, 3.82, 8.579], [10.082, 4.52, 5.807], [8.556, 1.791, 0.293], [1.239, 6.491, 3.958], [2.246, 7.907, 6.635], [3.25, 9.987, 0.389], [8.072, 0.669, 8.014], [7.573, 0.011, 2.474], [5.12, 6.677, 3.938], [6.442, 5.583, 2.366], [8.658, 6.58, 7.626], [8.919, 4.539, 1.128], [6.223, 3.305, 0.531], [10.07, 9.706, 6.364], [4.126, 3.931, 2.724], [4.698, 0.807, 3.592], [0.251, 3.58, 3.494], [0.454, 1.987, 7.274], [6.168, 0.244, 0.046], [4.308, 1.665, 9.015], [2.459, 2.129, 2.244], [5.871, 1.467, 6.349], [0.516, 8.803, 0.959], [2.829, 5.134, 5.152], [10.277, 6.345, 10.002], [4.715, 4.122, 7.299], [5.311, 7.789, 0.73], [4.248, 9.372, 5.075], [2.591, 7.167, 9.954], [8.162, 7.547, 1.231], [6.751, 8.534, 8.742], [10.275, 0.897, 2.413], [8.768, 0.816, 5.102]]}}, "structure_relaxed_by_dft": {"cubic_cell_side_angstrom": 10.406, "positions_angstrom": {"B": [[0.18, 0.679, 9.9], [9.802, 8.901, 8.85], [6.552, 5.061, 8.551], [2.804, 3.2, 7.327], [10.248, 7.27, 5.623]], "N": [[9.745, 7.384, 8.729], [10.251, 0.98, 6.024], [1.122, 4.692, 4.602], [10.405, 9.643, 9.938], [7.876, 5.068, 7.996], [4.929, 9.513, 0.663], [7.583, 1.178, 6.364], [10.169, 1.426, 0.716], [3.991, 5.161, 3.925], [10.218, 7.313, 4.133], [0.579, 8.304, 6.383], [8.735, 1.03, 3.323], [0.952, 2.029, 3.123], [7.638, 0.46, 0.846], [10.092, 3.564, 7.247], [3.193, 4.336, 6.527], [5.562, 4.17, 1.848], [4.911, 7.861, 4.997], [6.924, 7.812, 10.36], [8.042, 8.711, 2.534], [5.42, 1.85, 10.351], [1.495, 5.88, 10.329], [3.301, 0.225, 9.228], [5.43, 6.982, 2.222], [5.378, 5.595, 7.815], [9.875, 7.391, 0.917], [0.22, 9.608, 2.452], [9.617, 6.121, 6.241], [3.165, 9.354, 6.474], [5.0, 0.897, 7.667], [7.885, 3.155, 1.058], [2.719, 7.17, 8.142], [9.529, 4.757, 9.94], [10.386, 4.424, 2.035], [3.915, 2.244, 3.167], [8.401, 2.16, 8.974], [2.647, 3.798, 1.756], [5.14, 0.512, 5.18], [9.002, 9.482, 5.007], [2.205, 8.551, 0.511], [3.728, 3.166, 8.443], [2.268, 6.76, 5.302], [6.955, 10.195, 8.943], [7.916, 5.84, 1.613], [4.256, 6.842, 10.133], [5.127, 8.471, 8.179], [9.235, 9.783, 7.835]], "O": [[2.575, 0.803, 1.281], [0.552, 1.377, 8.774], [5.694, 3.135, 6.462], [6.255, 4.302, 9.64], [1.853, 6.316, 2.48], [6.496, 5.697, 3.999], [1.992, 2.24, 6.855], [3.645, 9.919, 3.589], [6.07, 0.514, 2.795], [7.486, 7.687, 7.529], [9.392, 3.582, 4.577]], "Si": [[9.478, 8.745, 3.535], [4.105, 9.847, 7.849], [1.522, 5.052, 1.442], [4.443, 6.929, 8.398], [8.962, 3.818, 8.57], [10.055, 4.515, 5.799], [8.547, 1.793, 0.294], [1.238, 6.485, 3.944], [2.23, 7.899, 6.632], [3.245, 9.964, 0.397], [8.064, 0.677, 8.001], [7.562, 0.01, 2.464], [5.12, 6.666, 3.942], [6.446, 5.575, 2.365], [8.649, 6.571, 7.61], [8.909, 4.528, 1.129], [6.211, 3.309, 0.527], [10.049, 9.685, 6.354], [4.129, 3.924, 2.728], [4.692, 0.798, 3.596], [0.253, 3.568, 3.492], [0.46, 1.985, 7.255], [6.156, 0.248, 0.042], [4.291, 1.669, 9.01], [2.459, 2.12, 2.253], [5.861, 1.47, 6.349], [0.519, 8.785, 0.955], [2.827, 5.135, 5.146], [10.27, 6.329, 9.982], [4.693, 4.129, 7.302], [5.309, 7.781, 0.733], [4.239, 9.355, 5.08], [2.593, 7.143, 9.946], [8.151, 7.538, 1.22], [6.743, 8.53, 8.726], [10.267, 0.893, 2.408], [8.752, 0.813, 5.085]]}}, "notes_on_the_results": {"known_limit": "Over the 6 cells of amorphous Si₉₀B₁₀ oxynitride with 81% N, 2 of the 25 B atoms have only two neighbours. The learned potential's fast quench often leaves such atoms, so boron's coordination here, and the properties that depend on it, needn't be a real glass's."}, "run_times": ["melt and quench on the learned potential PET-MAD-S 1.6 (with VASP's single points, to correct its pressure), 6 runs (98 to 100 atoms): 6,317 to 10,569 s each on 4 vCPUs (AMD EPYC, Intel Xeon).", "r²SCAN+rVV10 relaxation in VASP, 6 runs (98 to 100 atoms): 208 to 332 s each on 16 vCPUs (AMD EPYC, Intel Xeon).", "r²SCAN response to a field in VASP, 4 runs (98 atoms): 347 to 963 s each on 16 vCPUs (AMD EPYC, Intel Xeon).", "r²SCAN+rVV10 force constants in VASP, 4 runs (98 atoms): 345 to 566 s each on 16 vCPUs (AMD EPYC, Intel Xeon).", "r²SCAN+rVV10 elastic constants in VASP, 6 runs (98 to 100 atoms): 621 to 816 s each on 16 vCPUs (AMD EPYC).", "HSE06 levels in VASP, 4 runs (98 atoms): 80 to 116 s each on 16 vCPUs (AMD EPYC).", "r²SCAN optical spectrum in VASP, 4 runs (98 atoms): 400 to 654 s each on 16 vCPUs (AMD EPYC)."]}